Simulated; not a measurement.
{"formula": "Ti2Ru3Si", "space_group": "Cmmm", "property": "Mössbauer parameters", "of": {"nucleus": "99Ru"}, "method": {"name": "r²SCAN", "program": "dft", "known_error": "In our tests its isomer shifts missed 11 measured ones by 0.06 mm/s on average, of a range of 1.9."}, "notes": ["The parameters are for atoms at rest. Velocities are for the γ ray of 89.4 keV. The coupling is eQVzz, for the excited level's tabulated quadrupole moment Q of +231 mb (Stone, IAEA, INDC(NDS)-0833, 2021). A site's number counts its element's sites in the structure's order.", "The isomer shift is against Ru metal, from the density at the nucleus by a straight line that is fitted to the measured shifts of 11 sites. Four of those are complex ions, which we calculated in salts of our own choice. We haven't compared this nucleus's calculated couplings with measured ones."], "values": {"sites": {"Ru1": {"isomer_shift_mm_per_s": -0.14, "quadrupole_coupling_mm_per_s": -0.2, "Vzz_1e21_V_per_m2": -2.53, "asymmetry": 0.54, "Vzz_axis": "along c"}, "Ru2": {"isomer_shift_mm_per_s": -0.22, "quadrupole_coupling_mm_per_s": -0.19, "Vzz_1e21_V_per_m2": -2.48, "asymmetry": 0.65, "Vzz_axis": "at 57° to its shortest bond (to Si)"}}, "mean_isomer_shift_mm_per_s": -0.19}, "structure": {"cell": {"a": 4.268, "b": 12.826, "c": 5.999}, "sites": [["Ti", "2a", 0, 0, 0], ["Ti", "2d", 0, 0, 0.5], ["Ti", "4i", 0, 0.3325, 0], ["Ru", "4l", 0, 0.5, 0.252], ["Ru", "8n", 0, 0.1692, 0.2581], ["Si", "4j", 0, 0.3377, 0.5]], "relaxed_in": "r²SCAN", "starting_structure": "a calculated one from the Alexandria database"}, "ground_state": {"method": "r²SCAN", "program": "dft", "energy_above_hull_meV_per_atom": 68, "magnetic_order": "none"}, "notes_on_the_results": {"notes": ["By Löwdin's projections, Ru1's d orbitals hold 7.46 electrons, and dxy + dx²−y² − (dxz + dyz)/2 − dz² is −0.02, with z along the axis of Vzz; Ru2's d orbitals hold 7.47 electrons, and dxy + dx²−y² − (dxz + dyz)/2 − dz² is −0.03, with z along the axis of Vzz. These counts move charge from anions to cations, so they compare only between sites with like neighbours, and to about 0.03 electron. A positive imbalance makes Vzz more positive, but uneven p orbitals, which aren't counted, often outweigh it."]}, "run_times": {"this_property": ["r²SCAN single point with electric field gradients (12 atoms, 1,152 k-points): 32 s on 16 vCPUs (Intel Xeon).", "r²SCAN single point with electric field gradients (12 atoms, 540 k-points): 42 s on 4 vCPUs (Intel Xeon).", "r²SCAN single point (12 atoms, 540 k-points): 61 s on 4 vCPUs (Intel Xeon).", "Together these used 15 vCPU-minutes."]}}